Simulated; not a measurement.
{"formula": "Rb3CaMg2Br9", "space_group": "P-3m1", "property": "refractive index and optical absorption", "method": {"name": "r²SCAN+rVV10 by independent particles, moved to HSE06's gap, without excitons, local fields, phonons or spin–orbit coupling", "program": "dft", "known_error": "In our tests on 54 crystals with direct gaps over 1.2 eV, it missed the refractive index measured below the gap by 3% on average, while Abbe numbers were about a quarter too high, and absorption near the edge was often only half the measured."}, "notes": ["The onsets rest on HSE06's gap, which is too narrow in such halides, and leave out excitons, which lower a real edge and so take back part of that error. In our tests on five, that gap lay from 1.5 eV under the measured edge of absorption to 0.3 above it.", "The remaining notes are on the crystal's structure and ground state.", "The gap of a halide in r²SCAN+rVV10 is typically 25 to 35% too narrow, by our tests."], "caution": "Some of these results are doubtful; see the notes after them.", "structure": {"cell": {"a": 7.629, "c": 9.369}, "sites": [["Rb", "1a", 0, 0, 0], ["Rb", "2d", "1/3", "2/3", 0.3289], ["Ca", "1b", 0, 0, 0.5], ["Mg", "2d", "1/3", "2/3", 0.8401], ["Br", "3e", 0.5, 0, 0], ["Br", "6i", 0.172, 0.828, 0.6756]], "relaxed_in": "r²SCAN+rVV10", "starting_structure": "a calculated one from the Alexandria database"}, "values": {"refractive_index_at_long_wavelengths": 1.76, "electronic_permittivity": 3.1, "refractive_index_at_589_nm": 1.79, "birefringence_at_long_wavelengths": 0.001, "birefringence_at_589_nm": 0.001, "abbe_number": 34, "onset_of_direct_absorption_at_1_per_μm_eV": 5.27, "onset_above_band_gap_eV": 0.44, "onset_of_direct_absorption_at_10_per_μm_eV": 6.09, "direct_absorption_at_589_nm_per_μm": 0, "efficiency_of_an_ideal_solar_cell_0.5_μm_thick_by_direct_absorption_percent": 0.0}, "ground_state": {"method": "r²SCAN+rVV10", "program": "dft", "energy_above_hull_meV_per_atom": 26, "magnetic_order": "none"}, "notes_on_the_results": {"notes": ["Every transition is moved up by 0.42 eV, which makes the least direct gap 4.99 eV, as in HSE06. The band gap in HSE06 is 4.82 eV, and without phonons nothing is absorbed between the two.", "The transition across r²SCAN+rVV10's least direct gap, at Γ, is forbidden or nearly so: its Kane energy 2|p|²/m is under 0.01 eV. The first transition at that point whose mean Kane energy is 1 eV or more lies 0.26 eV higher.", "The polarisations' onsets lie close together: their spread, from where one reaches 1 per μm to where all do, is 0.01 eV.", "Up to 12 eV, the mean ε₂, smoothed by 0.1 eV, has peaks of 3.4 at 6.9 eV and 6.6 at 8.4 eV.", "Spin–orbit coupling, which is left out, narrows the least direct gap by 0.06 eV, and may move the onsets by as much."]}, "run_times": {"this_property": ["HSE06 single point with band energies (15 atoms, 18 k-points, bands at 2 k-points): 25 s on 16 vCPUs (Intel Xeon).", "r²SCAN+rVV10 single point with independent-particle optics (15 atoms, 36 k-points, 147 bands, k·p interpolation between the k-points): 99 s on 4 vCPUs (Intel Xeon).", "r²SCAN+rVV10 single point with independent-particle optics (15 atoms, 36 k-points, 1 k-point for the optics, 50 empty bands): 45 s on 4 vCPUs (Intel Xeon).", "Together these used 16 vCPU-minutes."]}}